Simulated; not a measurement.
{"formula": "Ca8Au2Zn", "space_group": "Cm", "property": "relaxed structure and formation energy", "method": {"name": "r²SCAN", "program": "our DFT code", "known_error": "On alloys and other crystals with few anions or none in our tests, it missed measured formation enthalpies by 0.05 eV per atom and volumes by 1.5% on average. Its competing phases and elements may have used any of our builds. Put on one zero, their energies agreed within 0.13 meV per atom in nine of ten, but about one magnetic run in fifty ended in another state."}, "notes": ["A learned potential took the relaxation's first steps, and DFT finished it. No distortion of lower symmetry was looked for, except any that an order of spins or orbitals brings, so the crystal may be unstable against one.", "The values with spin–orbit coupling rest on a further run, with no atom moved. All the others leave it out. In our tests on six compounds, our DFT code and VASP differed by 0.01 eV per atom on average in the coupling's effect on the formation energy.", "The hull is built from a list of measured and predicted phases of these elements, in the same method. Most of those were relaxed by a learned potential and then loosely by DFT, which in a few left the potential's cell as it was.", "In our tests the cohesive energies of 22 transition metals missed by 0.4 eV per atom on average, and a compound carries its elements' errors in proportion.", "The states at the Fermi level are averaged over about 0.1 eV.", "A label such as Ca1 counts that element's sites, in the structure's order.", "The formation energy is relative to fcc Ca, fcc Au and hcp Zn.", "Our list of phases has no other structure of this formula, so none was compared."], "structure": {"cell": {"a": 9.222, "b": 13.401, "c": 6.006, "beta": 105.44}, "sites": [["Ca", "2a", 0, 0, 0], ["Ca", "2a", 0.2636, 0, 0.6179], ["Ca", "4b", 0.1291, 0.2683, 0.8059], ["Ca", "4b", 0.3296, 0.369, 0.3932], ["Ca", "4b", 0.4314, 0.1316, 0.2087], ["Au", "4b", 0.1325, 0.1853, 0.3109], ["Zn", "2a", 0.6319, 0, 0.9323]], "relaxed_in": "r²SCAN", "before_relaxation": {"source": "a calculated one from the Alexandria database", "space_group": "Cm", "cell": {"a": 9.25, "b": 13.558, "c": 5.998, "beta": 106.08}, "sites": [["Ca", "2a", 0, 0, 0], ["Ca", "2a", 0.2613, 0, 0.6208], ["Ca", "4b", 0.1291, 0.2693, 0.8079], ["Ca", "4b", 0.3308, 0.37, 0.3959], ["Ca", "4b", 0.4298, 0.1304, 0.2117], ["Au", "4b", 0.1319, 0.1862, 0.3114], ["Zn", "2a", 0.6302, 0, 0.9342]]}}, "values": {"formation_energy_eV_per_atom": -0.343, "energy_above_hull_meV_per_atom": 68, "cohesive_energy_eV_per_atom": 2.61, "band_gap_eV": 0.0, "states_at_fermi_level_per_eV_per_atom": 0.68, "unenhanced_sommerfeld_coefficient_mJ_per_K2_per_mol_of_atoms": 1.61, "density_g_per_cm3": 3.62, "volume_Å3_per_atom": 32.52, "magnetic_order": "none", "formation_energy_with_spin_orbit_eV_per_atom": -0.353, "band_gap_with_spin_orbit_eV": 0.0, "states_at_fermi_level_with_spin_orbit_per_eV_per_atom": 0.69, "dimensions_of_bonding": 3, "is_polar": true, "nearest_neighbours_Å": {"Ca–Au": 3.02, "Ca–Zn": 3.19}, "neighbours": {"Ca1, Ca2, Ca4 and Ca5": "2 Au at 3.02 to 3.15 Å, 1 Zn at 3.30 to 3.42 Å and 8 Ca at 3.51 to 4.06 Å", "Ca3": "2 Au at 3.18 and 3.22 Å, 1 Zn at 3.19 Å and 8 Ca at 3.65 to 4.06 Å", "Au": "8 Ca at 3.02 to 3.22 Å [square antiprism]", "Zn": "8 Ca at 3.19 to 3.42 Å"}, "lowest_mixture_of_other_formulas": [{"formula": "Ca5Au2", "space_group": "C2/c", "share_of_atoms": 0.636, "formation_energy_eV_per_atom": -0.573, "structure_is_from": "the Materials Project"}, {"formula": "Ca2Zn", "space_group": "I4/mmm", "share_of_atoms": 0.273, "formation_energy_eV_per_atom": -0.171, "structure_is_by_analogy": true}, {"formula": "Ca", "share_of_atoms": 0.091}], "energy_above_that_mixture_meV_per_atom": 68}, "notes_on_the_results": {"notes": ["No moments survive from a start with parallel spins."]}, "run_times": {"relaxation_and_ground_state": ["The learned potential PET-MAD, first guess at the structure, which DFT may not use (11 atoms): 10 s on 4 vCPUs (AMD EPYC).", "Our DFT code, r²SCAN single point, 2 runs (11 atoms): 24 s (96 k-points, light settings) and 63 s (24 k-points, spin-polarised) on 4 vCPUs (Intel Xeon).", "Our DFT code, r²SCAN single point, 2 runs (11 atoms): 28 s (288 k-points) and 31 s (96 k-points, spin-polarised, light settings) on 16 vCPUs.", "Our DFT code, r²SCAN relaxation (11 atoms, 135 k-points, 5 steps): 26 s on 16 vCPUs (AMD EPYC).", "Our DFT code, r²SCAN single point with band energies (11 atoms, 150 k-points, bands at 186 k-points): 37 s on 16 vCPUs (AMD EPYC).", "Our DFT code, r²SCAN single point with density of states (11 atoms, 75 k-points, 600-point k-mesh for the density of states): 19 s on 16 vCPUs (AMD EPYC).", "Our DFT code, r²SCAN+SOC single point with density of states (11 atoms, 75 k-points, 600-point k-mesh for the density of states): 48 s on 16 vCPUs (AMD EPYC).", "Together these used 57 vCPU-minutes."]}}